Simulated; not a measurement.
{"material": "amorphous SiO₂/largely crystalline HfO₂ with an oxide layer of 50% Ga and 50% In, at 10.9×10¹⁴ cations/cm²", "family": "thinner and thicker dipole layers between amorphous silica and largely crystalline hafnia", "design": {"dopant": "In", "codopant": "Ga", "share": 50, "cations": 12}, "added_cations_1e14_per_cm2": {"Ga": 5.44, "In": 5.44}, "method": "Learned potentials made this structure. NEP89 quenched the two films, and PET-MAD relaxed them, and then, with every mass set to 25 u, melted the middle of the stack at 5000 K, held it at 3200 K for 4.5 ps, cooled it to 1400 K in 9 ps and then to 100 K, and relaxed it. r²SCAN at 500 eV (PAW, Γ point, dipole correction) then relaxed it for up to 12 steps, towards 0.12 eV/Å. Atoms tagged 0 stayed where the potentials put them, and those tagged 2 moved as one body. The undoped stacks' and crystalline oxides' values were calculated beforehand in the DFT code, with the same PAW files. A threshold shift is the vacuum step of a blank, which is the same stack with a layer of HfO₂, less this stack's. The blank's layer has as many cations as this one. What HSE06 adds to the blank is taken from a blank with eight. No cell was tested for whether bonds still join the silica to the hafnia.", "check_against_measurements": "At this dose the method failed its check. With La, Al and Y, mean shifts from the blank were 0.37 V off, where predicting no shift gives 0.29, though the three came out in the measured order. From the stack with no layer, which wasn't the check's zero, they were 0.20 V off. The measured values were interpolated or scaled from other doses, and the other elements and quantities are unchecked at this one. No measured shift was compared for Ga. No measured shift was compared for In.", "limits": "There is no silicon channel, gate metal or fixed charge, and the layer was put at the interface by hand. The potentials have no explicit long-range electrostatics. PET-MAD's energies favour large dipoles more than r²SCAN's do, so it probably exaggerates differences between layers. The slab's free faces can set its gap. The melt's height is fixed by an assumed volume for each oxide, which the added thickness mostly repeats.", "note": "This is one small glass. Its step scatters from glass to glass by 0.6 to 1.2 V, depending on the layer, so only the mean of many is a prediction. A state's shares are as the DFT code divides it among the atoms, and another division would give other shares.", "zero_of_the_shifts": "The blank only adds HfO₂ to HfO₂, which should shift nothing, yet its vacuum step lies 0.41 ± 0.05 V from that of the stack with no layer, for an unknown cause. So the zero of these shifts is unsure by about that much, and those from the blank were mostly more negative than the measured ones. This layer's mean shift is negative from the blank and positive from the stack with no layer, so the calculation doesn't show which way it moves a threshold.", "threshold_shift_of_all_cells_V": {"mean": -0.045, "standard_error": 0.074, "cells": 126, "mean_from_the_stack_with_no_layer": 0.359}, "r2SCAN": {"vacuum_step_hafnia_less_silica_eV": -0.879, "slab_gap_eV": 2.664, "highest_filled_state_shares": {"O": 0.94, "Si": 0.0, "Hf": 0.01, "Ga": 0.03, "In": 0.02}, "lowest_empty_state_shares": {"O": 0.53, "Si": 0.02, "Hf": 0.03, "Ga": 0.11, "In": 0.31}, "threshold_shift_V": -0.898, "largest_force_left_eV_per_angstrom": 0.12, "dopants": {"Ga": {"effective_coordination_number": 4.17, "oxygen_bond_angstrom": 1.89, "share_of_its_oxygens_on_Si": 0.05, "share_of_its_oxygens_on_Hf": 0.74}, "In": {"effective_coordination_number": 5.18, "oxygen_bond_angstrom": 2.154, "share_of_its_oxygens_on_Si": 0.31, "share_of_its_oxygens_on_Hf": 0.65}}, "Si_O_Si_bridges": 44, "oxygens_on_one_Si": 8, "O_O_bonds": 0}, "structure_from_the_learned_potentials": {"cell_angstrom": [10.5, 10.5, 30.0], "elements": "O O O Si O O Si Si O O O O O O Si O O Si Si O O O Si O O Si Si Si Si O O O Si Si O O O O O O O O O Si O Si O O O O O O Si Si Si O Si O Si O Si O O Si O Si Si O O O O O O O Hf O O O Hf O O O Hf O O O O Hf Hf Hf O Hf Hf Hf O Hf Hf O Hf O Hf Hf O O O Hf Hf O O O O O Hf O O O Hf O O O Hf Hf O Hf O Hf Hf O O O O O O O O O Hf O O O O O O O Ga O O Ga In Ga O In O O O Ga O In Ga O O O In O O In O O In O O Ga O O", "tags": "001010111011001110000110000011110101011110001100110011000111111100001100212122211211121222112121112111212212211112122212222121111112221122221212111111111111111111111111111111", "positions_angstrom": [[1.993, 1.491, 8.96], [4.124, 2.274, 7.563], [1.858, 9.341, 12.343], [9.264, 4.665, 6.039], [8.557, 9.042, 10.285], [5.684, 2.677, 5.532], [4.765, 10.088, 9.609], [3.9, 4.03, 11.194], [8.126, 1.128, 10.201], [8.797, 4.752, 7.594], [7.112, 8.426, 12.57], [1.081, 5.727, 9.76], [2.145, 7.383, 8.023], [10.11, 0.345, 8.716], [6.46, 5.524, 10.574], [10.019, 8.164, 12.81], [3.577, 3.609, 9.696], [0.971, 0.713, 7.953], [4.201, 2.12, 5.957], [4.209, 0.537, 5.595], [8.827, 8.846, 6.048], [4.45, 2.825, 12.097], [8.663, 10.381, 9.325], [0.707, 1.694, 6.67], [6.186, 9.282, 6.028], [2.077, 8.446, 6.791], [9.853, 7.606, 6.358], [4.667, 9.713, 6.416], [5.024, 1.351, 11.783], [4.976, 5.244, 11.189], [7.654, 5.143, 11.602], [6.607, 4.647, 9.205], [0.854, 7.152, 8.988], [8.886, 4.118, 11.373], [7.365, 2.613, 7.662], [4.16, 8.11, 12.844], [4.688, 10.034, 8.005], [3.564, 9.277, 10.382], [1.573, 6.732, 12.217], [0.694, 8.187, 10.248], [0.126, 3.282, 15.095], [10.065, 7.369, 7.985], [2.804, 2.816, 5.384], [7.881, 3.848, 8.58], [4.769, 1.12, 10.177], [8.115, 1.37, 11.821], [1.689, 9.894, 7.395], [1.978, 3.761, 7.661], [10.306, 4.753, 11.817], [6.688, 7.076, 10.265], [3.549, 8.567, 6.115], [7.71, 10.076, 8.052], [3.478, 9.33, 12.015], [1.2, 5.372, 11.339], [2.926, 2.761, 8.53], [8.186, 3.61, 5.366], [1.425, 3.113, 6.276], [6.084, 9.505, 10.302], [8.592, 6.537, 17.418], [9.125, 0.397, 12.526], [7.152, 8.477, 10.928], [8.588, 2.844, 12.266], [6.55, 1.223, 12.26], [0.77, 8.192, 11.88], [9.304, 6.249, 5.622], [7.235, 2.443, 6.04], [7.643, 9.903, 6.441], [7.726, 0.898, 5.75], [8.914, 3.647, 9.817], [2.46, 4.476, 11.802], [0.268, 4.088, 5.705], [0.856, 7.983, 5.807], [8.31, 4.78, 24.582], [9.754, 9.828, 18.878], [1.766, 3.027, 24.206], [9.583, 6.49, 18.813], [8.308, 1.281, 24.577], [0.294, 10.028, 22.82], [9.681, 8.278, 23.107], [7.022, 1.162, 20.378], [2.697, 1.491, 18.955], [0.292, 3.03, 22.818], [0.38, 4.686, 19.498], [4.168, 1.317, 21.021], [0.671, 4.254, 17.572], [3.017, 10.035, 22.622], [4.076, 8.264, 21.033], [1.766, 10.028, 24.208], [1.767, 6.527, 24.202], [7.017, 6.528, 24.21], [4.789, 10.052, 18.958], [3.168, 3.009, 20.465], [4.432, 8.28, 23.104], [3.36, 10.038, 20.373], [3.061, 8.28, 24.574], [8.239, 10.004, 20.37], [8.146, 6.548, 20.479], [7.082, 8.284, 20.236], [7.013, 3.028, 24.206], [2.428, 6.435, 16.582], [0.474, 1.221, 19.396], [2.705, 4.57, 17.07], [0.618, 1.279, 24.634], [9.5, 8.248, 21.006], [3.061, 4.778, 24.572], [9.68, 1.278, 23.106], [8.972, 10.311, 16.985], [5.869, 8.282, 24.634], [5.542, 3.027, 22.816], [5.033, 8.301, 16.466], [1.373, 10.155, 20.277], [2.453, 10.22, 16.62], [9.554, 3.261, 16.677], [3.019, 6.53, 22.618], [4.76, 6.538, 18.959], [5.545, 6.53, 22.82], [4.428, 1.278, 23.106], [0.62, 4.781, 24.632], [7.317, 10.189, 18.295], [8.268, 10.029, 22.623], [7.016, 10.028, 24.206], [9.678, 4.779, 23.107], [8.311, 8.278, 24.58], [7.82, 3.109, 20.414], [0.62, 8.276, 24.633], [3.33, 6.481, 20.359], [3.088, 8.282, 16.87], [7.15, 6.386, 18.235], [5.094, 6.174, 14.442], [2.739, 4.558, 19.078], [9.434, 4.85, 20.993], [8.267, 6.528, 22.624], [0.295, 6.528, 22.812], [5.868, 4.778, 24.631], [9.536, 1.196, 20.877], [9.172, 3.284, 18.95], [4.432, 4.778, 23.102], [5.866, 1.278, 24.633], [3.014, 3.024, 22.619], [3.059, 1.28, 24.582], [4.16, 4.723, 21.042], [8.264, 3.032, 22.622], [2.546, 8.28, 18.864], [5.547, 10.029, 22.814], [6.428, 1.407, 15.546], [2.391, 8.329, 14.915], [6.087, 3.057, 19.078], [5.801, 4.958, 18.639], [5.992, 8.317, 18.387], [3.353, 1.186, 17.212], [10.002, 9.892, 15.3], [0.558, 8.24, 19.596], [2.678, 2.648, 16.374], [4.212, 0.172, 12.555], [4.802, 4.594, 17.014], [5.994, 1.071, 18.728], [8.101, 1.647, 16.362], [3.008, 6.536, 14.038], [5.07, 4.431, 15.144], [1.309, 6.357, 20.235], [2.038, 1.386, 13.766], [8.758, 5.174, 16.577], [5.707, 8.283, 14.352], [2.999, 4.495, 14.712], [8.624, 8.041, 16.84], [1.457, 10.198, 14.644], [5.206, 1.235, 16.992], [1.144, 2.973, 20.353], [8.657, 9.404, 13.746], [5.902, 2.918, 14.683], [6.902, 10.037, 14.956], [1.851, 2.888, 14.674], [6.911, 4.969, 20.384], [10.354, 1.34, 17.479]]}, "structure_after_r2SCAN": {"cell_angstrom": [10.5, 10.5, 30.0], "elements": "O O O Si O O Si Si O O O O O O Si O O Si Si O O O Si O O Si Si Si Si O O O Si Si O O O O O O O O O Si O Si O O O O O O Si Si Si O Si O Si O Si O O Si O Si Si O O O O O O O Hf O O O Hf O O O Hf O O O O Hf Hf Hf O Hf Hf Hf O Hf Hf O Hf O Hf Hf O O O Hf Hf O O O O O Hf O O O Hf O O O Hf Hf O Hf O Hf Hf O O O O O O O O O Hf O O O O O O O Ga O O Ga In Ga O In O O O Ga O In Ga O O O In O O In O O In O O Ga O O", "tags": "001010111011001110000110000011110101011110001100110011000111111100001100212122211211121222112121112111212212211112122212222121111112221122221212111111111111111111111111111111", "positions_angstrom": [[1.993, 1.491, 8.96], [4.124, 2.274, 7.563], [1.811, 9.374, 12.259], [9.264, 4.665, 6.039], [8.547, 9.034, 10.268], [5.684, 2.677, 5.532], [4.76, 10.1, 9.6], [3.885, 4.051, 11.169], [8.114, 1.123, 10.198], [8.797, 4.752, 7.594], [7.069, 8.352, 12.51], [1.032, 5.718, 9.738], [2.145, 7.383, 8.023], [10.11, 0.345, 8.716], [6.443, 5.529, 10.542], [9.982, 8.134, 12.728], [3.594, 3.624, 9.67], [0.971, 0.713, 7.953], [4.201, 2.12, 5.957], [4.209, 0.537, 5.595], [8.827, 8.846, 6.048], [4.42, 2.842, 12.069], [8.662, 10.382, 9.321], [0.707, 1.694, 6.67], [6.186, 9.282, 6.028], [2.077, 8.446, 6.791], [9.853, 7.606, 6.358], [4.667, 9.713, 6.416], [4.992, 1.368, 11.767], [4.964, 5.26, 11.166], [7.642, 5.158, 11.568], [6.594, 4.628, 9.193], [0.854, 7.152, 8.988], [8.863, 4.115, 11.37], [7.365, 2.613, 7.662], [4.096, 8.135, 12.802], [4.688, 10.034, 8.005], [3.548, 9.299, 10.351], [1.549, 6.736, 12.16], [0.69, 8.209, 10.208], [-0.019, 3.294, 14.866], [10.065, 7.369, 7.985], [2.804, 2.816, 5.384], [7.881, 3.848, 8.58], [4.761, 1.131, 10.161], [8.086, 1.361, 11.817], [1.689, 9.894, 7.395], [1.978, 3.761, 7.661], [10.283, 4.749, 11.819], [6.674, 7.069, 10.181], [3.549, 8.567, 6.115], [7.71, 10.076, 8.052], [3.436, 9.36, 11.978], [1.165, 5.367, 11.312], [2.926, 2.761, 8.53], [8.186, 3.61, 5.366], [1.425, 3.113, 6.276], [6.073, 9.507, 10.291], [8.386, 6.532, 17.162], [9.079, 0.38, 12.534], [7.133, 8.455, 10.872], [8.543, 2.842, 12.255], [6.516, 1.22, 12.245], [0.75, 8.194, 11.831], [9.304, 6.249, 5.622], [7.235, 2.443, 6.04], [7.643, 9.903, 6.441], [7.726, 0.898, 5.75], [8.909, 3.64, 9.816], [2.427, 4.47, 11.744], [0.268, 4.088, 5.705], [0.856, 7.983, 5.807], [8.089, 4.764, 24.349], [9.546, 9.833, 18.648], [1.545, 3.011, 23.973], [9.376, 6.497, 18.561], [8.087, 1.264, 24.345], [0.074, 10.012, 22.588], [9.46, 8.261, 22.874], [6.828, 1.147, 20.161], [2.486, 1.509, 18.733], [0.072, 3.013, 22.586], [0.186, 4.681, 19.264], [3.956, 1.309, 20.79], [0.492, 4.296, 17.331], [2.796, 10.019, 22.39], [3.86, 8.251, 20.793], [1.546, 10.012, 23.975], [1.546, 6.51, 23.969], [6.796, 6.511, 23.977], [4.566, 10.057, 18.734], [2.952, 3.002, 20.254], [4.212, 8.264, 22.871], [3.142, 10.028, 20.159], [2.84, 8.264, 24.341], [8.038, 9.996, 20.153], [7.952, 6.533, 20.25], [6.884, 8.268, 20.044], [6.792, 3.011, 23.974], [2.349, 6.434, 16.291], [0.279, 1.236, 19.161], [2.531, 4.568, 16.861], [0.397, 1.263, 24.401], [9.304, 8.235, 20.772], [2.84, 4.761, 24.34], [9.46, 1.262, 22.874], [8.762, 10.328, 16.765], [5.649, 8.265, 24.402], [5.322, 3.011, 22.583], [4.844, 8.342, 16.283], [1.163, 10.159, 20.042], [2.302, 10.251, 16.413], [9.393, 3.267, 16.441], [2.798, 6.513, 22.385], [4.56, 6.523, 18.742], [5.324, 6.513, 22.587], [4.207, 1.261, 22.874], [0.399, 4.764, 24.399], [7.108, 10.158, 18.09], [8.047, 10.012, 22.39], [6.795, 10.012, 23.974], [9.458, 4.762, 22.874], [8.09, 8.262, 24.347], [7.654, 3.085, 20.178], [0.399, 8.259, 24.4], [3.12, 6.46, 20.138], [2.902, 8.323, 16.67], [6.95, 6.398, 17.993], [5.014, 6.163, 14.345], [2.525, 4.568, 18.864], [9.235, 4.84, 20.756], [8.046, 6.512, 22.391], [0.074, 6.511, 22.58], [5.648, 4.762, 24.398], [9.326, 1.202, 20.643], [9.016, 3.275, 18.71], [4.211, 4.762, 22.869], [5.646, 1.261, 24.4], [2.793, 3.007, 22.386], [2.838, 1.263, 24.349], [3.965, 4.703, 20.809], [8.044, 3.015, 22.39], [2.321, 8.268, 18.631], [5.326, 10.013, 22.581], [6.278, 1.399, 15.364], [2.166, 8.364, 14.751], [5.959, 3.033, 18.834], [5.63, 4.949, 18.43], [5.775, 8.307, 18.214], [3.188, 1.206, 17.017], [9.9, 9.894, 15.18], [0.336, 8.236, 19.344], [2.479, 2.651, 16.18], [4.167, 0.196, 12.54], [4.626, 4.54, 16.849], [5.802, 1.058, 18.516], [7.934, 1.673, 16.175], [2.913, 6.563, 13.995], [4.933, 4.411, 14.986], [1.1, 6.357, 20.001], [1.908, 1.423, 13.536], [8.555, 5.157, 16.342], [5.653, 8.245, 14.276], [2.9, 4.481, 14.531], [8.418, 8.014, 16.531], [1.307, 10.261, 14.46], [5.032, 1.244, 16.779], [0.935, 2.977, 20.134], [8.587, 9.315, 13.664], [5.796, 2.923, 14.522], [6.832, 10.024, 14.872], [1.714, 2.915, 14.456], [6.73, 4.951, 20.131], [10.179, 1.348, 17.256]]}, "run_times": ["melt and quench of 2 cells with the learned potential PET-MAD, 64 runs (174 atoms): 2,272 to 5,808 s each on 4 vCPUs (AMD EPYC, Intel Xeon).", "r²SCAN relaxation, 127 runs (174 atoms): 98 to 1,355 s each on 16 vCPUs (AMD EPYC, Intel Xeon).", "HSE06 single point, 4 runs (174 atoms): 565 to 763 s each on 16 vCPUs (AMD EPYC)."]}